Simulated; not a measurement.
{"property": "XPS core-level shifts at a defect", "host": "4H-SiC", "formula": "SiC", "space_group": "P6_3mc", "defect": "Mg on a site of Si next to O on a site of C", "symbol": "Mg_Si–O_C(0)", "charge": 0, "series": ["Core-level shifts of Mg in 4H-SiC", "Core-level shifts of O in 4H-SiC", "Core-level shifts of the host's atoms around a guest on a site of Si next to O on a site of C in 4H-SiC"], "method": "Every value is calculated by DFT, and not measured, in the plane-wave PAW program VASP 6.6.1. The cell has 160 sites, on a lattice from r²SCAN in our DFT code, with one mean-value k-point, a cutoff of 410 eV and the PAW files C, Mg_GW, O and Si_GW. The start is the lowest state of this charge in an earlier search of many sites, shapes and spins, in r²SCAN and HSE06. Its relaxation is in the meta-GGA r²SCAN, as a closed shell. That state's bonds, charges and core levels are used to choose at most three atoms, within 5.5 Å of the defect. On that structure, r²SCAN, the screened hybrid HSE06 and the GGA PBEsol give each one's binding energy as the difference of two total energies (ΔSCF), without and with a whole core hole. Its electron leaves the cell, the valence electrons relax, and the atoms and the other core electrons are held. The hole has no spin, and there is no spin–orbit coupling. Such an energy holds a constant of the PAW file, so only its shift is given, from a reference in the same supercell. Our own code aligns each cell with the perfect one by its far atoms' core levels, and takes out the potential of a charged defect's images, as Kumagai and Oba's point charges (Phys. Rev. B 89, 195205) in the crystal's calculated static permittivity. Bader charges are from critic2, with the smooth valence density summed in the whole density's basins, so they can differ from all-electron ones. The warm-ups start from neutral atoms' density, which in a charged cell draws a harmless warning from VASP's mixer (BRMIX).", "definitions": "A positive shift is to a higher binding energy. It's that between two peaks of one sample, with one Fermi level, in the limit of few defects. A defect that moves the Fermi level also moves all the peaks together, which isn't counted. A charged defect's own potential is counted, with no screening by free carriers or by a nearby defect of the other sign. The initial-state part is from the Kohn–Sham core level in the ground state, and the screening part is the rest, which is negative where the electrons screen the hole better than at the reference. The final state is the one that an SCF with a closed shell reached, and there are no satellites, widths or intensities. Few atoms lie beside a dilute defect, so a shift doesn't show that its peak could be seen. A small v is a vacancy.", "lab_check": "This method missed its lab check, whose mark was a mean miss of 25%. On 36 shifts of a host's atom with one or two known bonds changed, r²SCAN's mean miss was 0.63 eV, or 56% of the measured shifts' mean size (59% in HSE06 and 52% in PBEsol). Of the 34 that were measured at 0.3 eV or more, it gave 33 the right sign and 1 almost no shift, but it gave the smaller shift of Si–H in silicon the wrong sign. All are lines of O, C, Si, Ge or As, so no metal's line was checked, and none was measured at a lone defect in a bulk crystal. They are of the same bond at a surface, at an interface or in a film, where its strain, screening and charge differ. Our shift was too large in 13 of the 14 where our defect was charged (mostly O–H), and too small in 15 of the 22 where it was neutral. On 6 shifts between two forms of a guest, mostly in heavily doped or implanted samples, r²SCAN's mean miss was 2.55 eV (89%), with every sign right. Most of that miss is from two shifts in SiO₂ between forms of opposite charge, which it made about 2.5 times too large.", "known_error": "In our tests in r²SCAN, a cell about twice as large moved 35 shifts at 16 charged defects by a mean 0.02 eV (1.5% of their mean size) and at most 0.08, and 12 shifts at 6 neutral ones by a mean 0.04 eV (6%) and at most 0.15, at a deep defect in silicon. A cutoff of 600 eV with harder PAW files for the light elements moved 20 shifts by a mean 0.01 eV (0.7%). Like atoms' core levels in the perfect cells differ by up to 0.04 eV, and mostly by under 0.01, so a shift of under 0.1 eV means little. Searching 61 defects again, with three times the random moves, found a lower state at 7 of their 183 stable charges (4%).", "notes": ["In our test on one pair of gas molecules, the frozen core of this PAW file for Mg made the Mg 2p shift 13% larger than all-electron ΔSCF's in PySCF."], "lines": [{"line": "Mg 2p", "atom": "Mg1", "which": "the defect's own Mg", "neighbours_in_r²SCAN": "3 C at 2.06 to 2.07 Å and 1 O at 2.12 Å", "Bader_charge_in_r²SCAN_e": 1.58, "against": "the line of Mg_Si(-2) in the same crystal", "shift_eV": {"r²SCAN": 1.74, "HSE06": 1.76, "PBEsol": 1.66}, "agreement_between_methods": "The three methods agree on the sign. They span 0.10 eV, or 6% of their mean size.", "parts_in_r²SCAN_eV": {"initial_state": 1.6, "screening": 0.14}, "alignment_and_images_included_in_r²SCAN_eV": 0.67, "reference_sites_in_r²SCAN": [{"neighbours": "4 C at 2.08 to 2.10 Å", "Bader_charge_e": 1.56}]}, {"line": "O 1s", "atom": "O2", "which": "the defect's own O", "neighbours_in_r²SCAN": "3 Si at 1.91 to 1.92 Å and 1 Mg at 2.12 Å", "Bader_charge_in_r²SCAN_e": -1.69, "against": "the line of O_C(+2) in the same crystal", "shift_eV": {"r²SCAN": -0.79, "HSE06": -0.81, "PBEsol": -0.79}, "agreement_between_methods": "The three methods agree on the sign. They span 0.02 eV, or 3% of their mean size.", "parts_in_r²SCAN_eV": {"initial_state": -1.19, "screening": 0.4}, "alignment_and_images_included_in_r²SCAN_eV": -0.7, "reference_sites_in_r²SCAN": [{"neighbours": "4 Si at 2.00 to 2.02 Å", "Bader_charge_e": -1.66}]}, {"line": "C 1s", "atom": "C7", "which": "the C whose bonds the defect changes most, or one of several such, which is on or near a site of its own, 2.1 Å from the nearest part of the defect", "neighbours_in_r²SCAN": "3 Si at 1.80 to 1.82 Å and 1 Mg at 2.06 Å", "Bader_charge_in_r²SCAN_e": -2.76, "against": "the line of C on the same kind of site in the perfect crystal", "shift_eV": {"r²SCAN": -1.25, "HSE06": -1.27, "PBEsol": -1.17}, "shift_from_the_mean_line_of_all_its_sites_eV": {"r²SCAN": -1.27, "HSE06": -1.29, "PBEsol": -1.2}, "agreement_between_methods": "The three methods agree on the sign. They span 0.10 eV, or 8% of their mean size.", "parts_in_r²SCAN_eV": {"initial_state": -1.25, "screening": 0.0}, "alignment_and_images_included_in_r²SCAN_eV": -0.03, "reference_sites_in_r²SCAN": [{"is_this_atom's": true, "share": 0.5, "neighbours": "4 Si at 1.88 to 1.90 Å", "Bader_charge_e": -2.73, "shift_from_the_mean_eV": -0.03}, {"share": 0.5, "neighbours": "4 Si at 1.89 Å", "Bader_charge_e": -2.73, "shift_from_the_mean_eV": 0.03}]}], "structure_in_r²SCAN": {"shape": "One Mg lies on a 4-fold site of Si, with 3 C at 2.06 to 2.07 Å and 1 O at 2.12 Å. One O lies on a 4-fold site of C, with 3 Si at 1.91 to 1.92 Å and 1 Mg at 2.12 Å. Those two atoms are 2.12 Å apart. The site of Si that holds Mg is of kind 1 of 2, which has 4 C at 1.88 to 1.89 Å in the perfect crystal. The site of C that holds O is of kind 1 of 2, which has 4 Si at 1.88 to 1.90 Å in the perfect crystal.", "largest_force_eV_per_Å": 0.01, "triplet_above_the_closed_shell_at_this_structure_and_k_point_eV": 2.7, "nearest_and_most_shifted_atoms": {"columns": "atom, x, y and z (Å from the defect's middle), Bader charge (e), and initial-state shift (eV; C 1s, Mg 2p, O 1s and Si 2p) from its own site in the perfect crystal, or for one of the defect's own atoms from its reference", "rows": ["Mg1 0.001 1.004 0.340 +1.58 +1.60", "O2 -0.001 -1.004 -0.340 -1.69 -1.19", "Si3 -1.604 -1.740 0.381 +2.77 +1.13", "Si4 1.608 -1.735 0.383 +2.77 +1.10", "Si5 0.001 -0.812 -2.246 +2.77 +1.09", "C6 -1.699 1.958 -0.322 -2.76 -1.24", "C7 1.704 1.959 -0.320 -2.76 -1.25", "C8 0.001 0.978 2.413 -2.75 -1.14", "C9 1.533 -3.454 -0.260 -2.74 +0.27", "C10 -1.527 -3.464 -0.257 -2.74 +0.29", "C11 -1.537 -1.685 -2.769 -2.74 +0.34", "C12 1.539 -1.683 -2.769 -2.74 +0.33", "C13 -3.044 -0.779 -0.266 -2.73 +0.33", "C14 -1.518 -1.665 2.232 -2.73 +0.32", "C15 3.050 -0.777 -0.263 -2.73 +0.32", "C16 1.520 -1.663 2.234 -2.73 +0.31", "Si17 1.561 3.646 0.356 +2.75 -0.35"]}, "references": {"Mg_Si(-2)": "One Mg lies on a 4-fold site of Si, with 4 C at 2.08 to 2.10 Å. The site of Si that holds Mg is of kind 1 of 2, which has 4 C at 1.88 to 1.89 Å in the perfect crystal.", "O_C(+2)": "One O lies on a 4-fold site of C, with 4 Si at 2.00 to 2.02 Å. The site of C that holds O is of kind 1 of 2, which has 4 Si at 1.88 to 1.90 Å in the perfect crystal."}, "primitive_cell_Å": ["3.0779 0.0000 0.0000", "-1.5390 2.6655 0.0000", "0.0000 0.0000 10.0772"], "supercell_matrix": [[0, 4, 0], [2, -1, -1], [-5, -2, 0]], "nearest_image_Å": 12.3}, "run_times": ["r²SCAN relaxation in VASP, with core levels and a triplet's single point, 3 runs (160 atoms): 494 to 731 s each on 16 vCPUs (AMD EPYC, Intel Xeon).", "r²SCAN relaxation of the perfect cell in VASP, with core levels and Bader charges (160 atoms): 369 s on 16 vCPUs (AMD EPYC).", "r²SCAN single point in VASP, and its Bader charges in critic2, 4 runs (160 atoms): 202 to 441 s each on 16 vCPUs (AMD EPYC).", "r²SCAN single points without a core hole and with each, in VASP, from a semilocal warm-up, 4 runs (160 atoms): 382 to 1,103 s each on 16 vCPUs (AMD EPYC).", "HSE06 single point without a core hole, in VASP, from a semilocal warm-up, 4 runs (160 atoms): 575 to 713 s each on 16 vCPUs (AMD EPYC).", "HSE06 single point with a core hole, in VASP, from a semilocal warm-up, 7 runs (160 atoms): 457 to 757 s each on 16 vCPUs (AMD EPYC).", "PBEsol single points without a core hole and with each, in VASP, from a semilocal warm-up, 4 runs (160 atoms): 113 to 404 s each on 16 vCPUs (AMD EPYC).", "PBEsol single point without a core hole, in VASP, from a semilocal warm-up (160 atoms): 72 s on 16 vCPUs (AMD EPYC)."]}